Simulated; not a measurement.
{"formula": "Sc2Hf3Al", "space_group": "Cmmm", "property": "optical response and colour of a metal", "method": {"name": "r²SCAN", "program": "dft", "known_error": "In our tests on 21 metals, its reflectance near 633 nm missed the measured one by 4 percentage points in the median, but by 19 to 28 in copper, TiN and AuAl₂, and in an earlier test by 38 in VN."}, "notes": ["The spectrum is that of independent particles, without local fields or spin–orbit coupling. The free electrons' damping isn't calculated, but taken as 0.1 eV. The transitions between bands are smeared by 0.1 eV, and their lifetimes, which would smooth peaks and dips, are left out.", "A reflectance is a flat surface's at normal incidence, and the colour is that of its mirror reflection in daylight. They and ε are means over polarisations. The film is free-standing and has that mean ε, and the sunlight is AM1.5G. The sphere is far smaller than the wavelength, and a value for a range is a mean over photon energy. The dip is the lowest clear local minimum from 390 to 750 nm, and its place is only rough.", "The lowest plasmon is taken as the first energy at which ε₁ rises through zero with an ε₂ under 2, or under 5 if that zero is sharp. The strongest peak of energy loss can lie far higher. Over 8 eV ε₁ often grazes zero, so the plasmon can be many eV wide, and another zero could have counted. Its energy hasn't been tested against measurement."], "values": {"unscreened_plasma_energy_of_free_electrons_eV": 3.06, "least_unscreened_plasma_energy_over_polarisations_eV": 2.84, "polarisation_of_plasmon_and_onset": "along a", "lowest_plasmon_eV": 14.81, "interband_onset_eV": null, "reflectance_percent": {"450 nm": 51, "550 nm": 53, "633 nm": 62, "650 nm": 63}, "permittivity_at_633_nm": {"ε1": -6.9, "ε2": 17}, "dip_in_reflectance": {"wavelength_nm": 420, "reflectance_percent": 48}, "interband_ε2": {"0.5 eV": 75, "0.75 eV": 55, "1 eV": 42, "1.25 eV": 36, "1.5 eV": 34, "2 eV": 16, "3 eV": 13, "5 eV": 6.5}, "plasmonic_quality_−ε1/ε2_at_633_nm": 0.4, "colour_CIELAB": {"L*": 79, "a*": 3, "b*": 4, "C*": 5}, "sunlight_absorbed_by_an_opaque_piece_percent": 39, "daylight_through_a_10_nm_film_percent": 27, "width_of_hyperbolic_range_eV": 0.0, "absorption_of_a_small_sphere_in_water_um2_per_um3": {"400 to 700 nm": 17, "700 to 1350 nm": 4.1}, "mean_interband_ε2_from_800_to_2500_nm": 46}, "structure": {"cell": {"a": 4.397, "b": 13.16, "c": 4.43}, "sites": [["Sc", "4i", 0, 0.3389, 0], ["Hf", "2c", 0.5, 0, 0.5], ["Hf", "4j", 0, 0.1652, 0.5], ["Al", "2a", 0, 0, 0]], "relaxed_in": "r²SCAN", "starting_structure": "a calculated one from the Alexandria database"}, "ground_state": {"method": "r²SCAN", "program": "dft", "energy_above_hull_meV_per_atom": 101, "magnetic_order": "none"}, "notes_on_the_results": {"notes": ["The free electrons' plasma energy is 3.06 eV (3.2 along a, 2.8 along b and 3.1 along c). The plasmon is given for light polarised along a, where the crystal conducts best. That polarisation's ε₁ first rises through zero at 1.33 eV, but with an ε₂ of 35 that is too damped to count as a plasmon. The lowest zero that is sharp, or has little loss, is the plasmon at 14.81 eV.", "For light polarised along a, the ε₂ of the transitions between bands is already over 1 at 0.3 eV, the lowest energy that is looked at, so no onset is given. A clear window, in which it stays under 1 just above the plasmon, is looked for only where the plasmon lies under 5 eV.", "At 633 nm, depending on the polarisation, it reflects 64% along a, 62% along b and 59% along c, a contrast of 5 points.", "The absorption of a small sphere of it in water has no strong, clear peak between 0.5 and 5 eV, but rises to 83 μm² per μm³ by 5 eV. The sphere's plasmon needs ε₁ near −3.5 and a small ε₂.", "From 6.23 eV to 7.03 eV, ε₁ is negative for one polarisation and positive for another, and that is the widest of several such stretches. But to count as hyperbolic it has to be larger in size than ε₂ in both, and no such range is 0.05 eV wide. Within that stretch it comes nearest at 6.52 eV, where ε is −1.0 + 4.6i along a, −2.1 + 5.9i along b and 0.42 + 5.4i along c."]}, "run_times": {"this_property": ["r²SCAN single point with independent-particle optics (6 atoms, 480 k-points, 240-point k-mesh for the optics, 115 bands, k·p interpolation between the k-points): 47 s on 4 vCPUs (AMD EPYC)."]}}